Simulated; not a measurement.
{"formula": "WSeS", "space_group": "P-6m2", "property": "spontaneous polarisation and its reversal", "method": {"name": "the symmetry of the structure as r²SCAN+rVV10 relaxed it, within 0.03 Å", "program": "dft", "known_error": "A shallow polar well can be lost in this method, as that of SbSI, a real ferroelectric, was in our tests."}, "notes": ["The values leave out spin–orbit coupling.", "The remaining notes are on the crystal's structure and ground state.", "With spin–orbit coupling a gap in r²SCAN+rVV10 is usually too narrow, so it needn't be nearer the real one than the gap without."], "caution": "The crystal's structure or ground state is in some doubt; see the notes after the results.", "values": {"spontaneous_polarisation_μC_per_cm2": 0}, "structure": {"cell": {"a": 3.232, "c": 12.826}, "sites": [["W", "1a", 0, 0, 0], ["W", "1d", "1/3", "2/3", 0.5], ["Se", "2g", 0, 0, 0.3682], ["S", "2h", "1/3", "2/3", 0.1203]], "relaxed_in": "r²SCAN+rVV10", "starting_structure": "a calculated one from the Alexandria database"}, "ground_state": {"method": "r²SCAN+rVV10", "program": "dft", "energy_above_hull_meV_per_atom": 13, "magnetic_order": "none"}, "notes_on_the_results": {"notes": ["The polar starting structure relaxes into one that isn't polar, and so has nothing to reverse.", "The remaining notes are on the crystal's structure and ground state.", "The crystal's relaxation began in space group P3m1 with 6 atoms in the primitive cell, and ended within 0.03 Å of the higher symmetry of space group P-6m2.", "At its size, the gap in r²SCAN+rVV10 is typically 20 to 40% too narrow, by our tests, and can be under half the real one."]}}